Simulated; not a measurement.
{"formula": "Sc2IrCuGa4", "space_group": "Amm2", "property": "Bader charges", "method": {"name": "r²SCAN, with Bader's analysis of the density", "program": "our DFT code", "known_error": "In our tests on over 100 crystals, our DFT code's and VASP's mean charges of an element differed by 0.01 e in the median, and by about 0.3 e at most, in perchlorates, where our DFT code's match a calculation with all the electrons."}, "notes": ["Sites are numbered by element in the order of the structure's list, and are given only where an element's atoms differ by 0.05 e or more.", "A Bader charge is not an oxidation state: in a salt it's usually smaller, and in an alloy it also counts how the atoms share the space.", "Our own script averages the atoms' charges, and gives any maximum of the density on a bond between two like atoms of a non-metal or metalloid to those atoms.", "Electrons between the atoms, as in an electride, count as an atom's unless the density has a maximum there.", "The values leave out spin–orbit coupling."], "values": {"mean_charges_e": {"Sc": 1.58, "Ir": -1.75, "Cu": -0.77, "Ga": -0.16}, "charges_of_unlike_sites_e": {"Sc1": 1.62, "Sc2": 1.54, "Ga1": -0.06, "Ga2": -0.26}, "mean_basin_volumes_Å3": {"Sc": 11.4, "Ir": 23.9, "Cu": 16.3, "Ga": 16.8}}, "structure": {"cell": {"a": 6.508, "b": 4.119, "c": 9.703}, "sites": [["Sc", "2a", 0, 0, 0], ["Sc", "2b", 0.5, 0, 0.161], ["Ir", "2a", 0, 0, 0.2865], ["Cu", "2b", 0.5, 0, 0.8765], ["Ga", "4c", 0.205, 0, 0.7125], ["Ga", "4c", 0.3057, 0, 0.4494]], "relaxed_in": "r²SCAN", "starting_structure": "a calculated one from the Open Quantum Materials Database"}, "ground_state": {"method": "r²SCAN", "program": "our DFT code", "energy_above_hull_meV_per_atom": 2, "magnetic_order": "none"}, "run_times": {"this_property": ["Our DFT code, r²SCAN single point with Bader charges (8 atoms, 750 k-points): 59 s on 4 vCPUs (AMD EPYC)."]}}